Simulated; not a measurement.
{"formula": "Ag6ZnGa5", "space_group": "C2/m", "property": "Bader charges", "method": {"name": "r²SCAN, with Bader's analysis of the density", "program": "our DFT code", "known_error": "In our tests on over 100 crystals, our DFT code's and VASP's mean charges of an element differed by 0.01 e in the median, and by about 0.3 e at most, in perchlorates, where our DFT code's match a calculation with all the electrons."}, "notes": ["A Bader charge is not an oxidation state: in a salt it's usually smaller, and in an alloy it also counts how the atoms share the space.", "Our own script averages the atoms' charges, and gives any maximum of the density on a bond between two like atoms of a non-metal or metalloid to those atoms.", "Electrons between the atoms, as in an electride, count as an atom's unless the density has a maximum there."], "values": {"mean_charges_e": {"Ag": -0.15, "Zn": 0.22, "Ga": 0.13}, "mean_basin_volumes_Å3": {"Ag": 17.8, "Zn": 14.3, "Ga": 16.3}}, "structure": {"cell": {"a": 9.197, "b": 8.625, "c": 5.231, "beta": 103.03}, "sites": [["Ag", "4i", 0.2483, 0, 0.7539], ["Ag", "8j", 0.2475, 0.1659, 0.25], ["Zn", "2a", 0, 0, 0], ["Ga", "2d", 0, 0.5, 0.5], ["Ga", "4g", 0, 0.3314, 0], ["Ga", "4h", 0, 0.1668, 0.5]], "relaxed_in": "r²SCAN", "starting_structure": "a calculated one from the Alexandria database"}, "ground_state": {"method": "r²SCAN", "program": "our DFT code", "energy_above_hull_meV_per_atom": 64, "magnetic_order": "none"}, "run_times": {"this_property": ["Our DFT code, r²SCAN single point with Bader charges (12 atoms, 480 k-points): 23 s on 16 vCPUs (AMD EPYC)."]}}